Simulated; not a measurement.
{"formula": "ZrCo6Zn6", "space_group": "Immm", "property": "Bader charges", "method": {"name": "r²SCAN, with Bader's analysis of the density", "program": "our DFT code", "known_error": "In our tests on over 100 crystals, our DFT code's and VASP's mean charges of an element differed by 0.01 e in the median, and by about 0.3 e at most, in perchlorates, where our DFT code's match a calculation with all the electrons."}, "notes": ["Sites are numbered by element in the order of the structure's list, and are given only where an element's atoms differ by 0.05 e or more.", "A Bader charge is not an oxidation state: in a salt it's usually smaller, and in an alloy it also counts how the atoms share the space.", "Our own script averages the atoms' charges, and gives any maximum of the density on a bond between two like atoms of a non-metal or metalloid to those atoms.", "Electrons between the atoms, as in an electride, count as an atom's unless the density has a maximum there.", "The remaining notes are on the crystal's structure and ground state.", "r²SCAN puts the magnetic metals Cr, Fe and Co too low in energy beside many of their compounds, so one that has been made can seem unstable, most of all where that element is among its competing phases.", "r²SCAN can give a metal moments that are too large, or that the real one lacks, and can choose the wrong order."], "structure": {"cell": {"a": 4.816, "b": 8.381, "c": 8.453}, "sites": [["Zr", "2a", 0, 0, 0], ["Co", "4j", 0.5, 0, 0.2341], ["Co", "8k", 0.25, 0.25, 0.25], ["Zn", "4g", 0, 0.3473, 0], ["Zn", "4h", 0, 0.3053, 0.5], ["Zn", "4i", 0, 0, 0.3356]], "relaxed_in": "r²SCAN", "starting_structure": "a calculated one from the Alexandria database"}, "values": {"mean_charges_e": {"Zr": 1.63, "Co": -0.24, "Zn": -0.03}, "charges_of_unlike_sites_e": {"Zn1": 0.02, "Zn2": -0.1, "Zn3": 0.0}, "mean_basin_volumes_Å3": {"Zr": 14.4, "Co": 12.6, "Zn": 13.4}}, "ground_state": {"method": "r²SCAN", "program": "our DFT code", "energy_above_hull_meV_per_atom": 19, "magnetic_order": "ferromagnetic"}, "run_times": {"this_property": ["Our DFT code, r²SCAN single point with Bader charges (13 atoms, 600 k-points, spin-polarised): 61 s on 16 vCPUs (Intel Xeon)."]}}